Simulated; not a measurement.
{"formula": "VCrPd6", "space_group": "P4/mmm", "property": "plasma frequency and Fermi velocity", "method": {"name": "r²SCAN", "program": "The DFT code and BoltzTraP2 26.3.1", "known_error": "In our tests on 28 metals, its plasma frequencies missed the measured ones by 13% in the median and were mostly too high, most of all in the magnets Fe and FeSn, at 1.7 and 2.6 times the measured."}, "notes": ["BoltzTraP2 interpolated the bands from 10625 irreducible k-points. The sums over the Fermi surface are at 300 K, without spin–orbit coupling. The plasma frequency is Drude's, unscreened. All electrons are taken to have one mean free path λ, which isn't calculated. Correlations that make electrons heavier are left out.", "These are the figures of the magnetic order that is given, and can change much with that order.", "The remaining notes are on the crystal's structure and ground state.", "r²SCAN can give a metal moments that are too large, or that the real one lacks, and can choose the wrong order."], "values": {"plasma_frequency_eV": 3.65, "rms_fermi_velocity_1e5_m_per_s": 2.69, "resistivity_times_mean_free_path_1e-16_ohm_m2": 11.4, "lowest_plasma_frequency_eV": 3.01, "highest_plasma_frequency_eV": 3.94, "resistivity_times_mean_free_path_along_best_axis_1e-16_ohm_m2": 9.84, "resistivity_times_mean_free_path_along_worst_axis_1e-16_ohm_m2": 16.6}, "structure": {"cell": {"a": 3.877, "c": 7.812}, "sites": [["V", "1a", 0, 0, 0], ["Cr", "1b", 0, 0, 0.5], ["Pd", "1c", 0.5, 0.5, 0], ["Pd", "1d", 0.5, 0.5, 0.5], ["Pd", "4i", 0, 0.5, 0.2455]], "relaxed_in": "r²SCAN", "starting_structure": "a calculated one from the Alexandria database"}, "ground_state": {"method": "r²SCAN", "program": "dft", "energy_above_hull_meV_per_atom": 0, "magnetic_order": "antiferromagnetic"}, "notes_on_the_results": {"notes": ["The plasma frequency is 3.94 eV in the ab plane and 3.01 along c, with a root mean square of 3.65. On their own k-mesh, these sums have 1.04 states per eV and atom at the Fermi level.", "The resistivity times λ is 9.84 × 10⁻¹⁶ Ω m² in the ab plane and 16.6 along c, with a harmonic mean of 11.4."]}, "run_times": {"this_property": ["r²SCAN single point with band energies, 74 runs (16 atoms, 392 k-points, spin-polarised): from 23 s (bands at 42 k-points) to 93 s (bands at 287 k-points) on 16 vCPUs (AMD EPYC), summing to 78 min.", "BoltzTraP2, band interpolation and Boltzmann transport, 5 runs (16 atoms, 30 bands): from 7 s (42 irreducible k-points) to 32 s (1,443 irreducible k-points) on 4 vCPUs (AMD EPYC), summing to 68 s.", "BoltzTraP2, band interpolation and Boltzmann transport, 2 runs (16 atoms, 30 bands): 94 s (3,888 irreducible k-points) and 12 min (10,625 irreducible k-points) on 32 vCPUs (AMD EPYC).", "Together these used 28 vCPU-hours."]}}